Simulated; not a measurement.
{"formula": "IrGe", "space_group": "Pnma", "property": "relaxed structure and ground state", "method": {"name": "rVV10", "program": "VASP 6.6.1", "in_general": "The crystal is relaxed with density functional theory in VASP, a plane-wave PAW code, using rVV10, a nonlocal van der Waals functional, with spin. DFT starts from a learned potential's guess (PET-MAD or PET-OMat) where that lies near the starting structure, and from the starting structure too where the guess goes far. A few collinear magnetic orders are tried wherever a moment survives, and the relaxation keeps the starting symmetry unless such an order lowers it. All this is at 0 K, for perfectly ordered crystals, without zero-point energy, spin–orbit coupling or a Hubbard U. VASP gives the energies, forces and stresses, and our own optimiser moves the atoms and the cell, with the stress corrected for the finite cutoff."}, "structure": {"cell": {"a": 5.646, "b": 3.692, "c": 6.387}, "sites": [["Ir", "4c", 0.001, 0.25, 0.212], ["Ge", "4c", 0.198, 0.25, 0.5816]], "relaxed_in": "rVV10", "starting_structure": "a measured one from the Crystallography Open Database", "before_relaxation": {"space_group": "Pnma", "cell": {"a": 5.611, "b": 3.49, "c": 6.281}, "sites": [["Ir", "4c", 0.01, 0.25, 0.192], ["Ge", "4c", 0.185, 0.25, 0.59]]}}, "values": {"volume_Å3_per_atom": 16.64, "density_g_per_cm3": 13.21, "formation_energy_eV_per_atom": -0.244, "band_gap_eV": 0.0, "magnetic_order": "none"}, "measured": ["Measured at an unlisted temperature: a = 5.611 Å, b = 3.490 Å and c = 6.281 Å (Wyckoff, Crystal Structures, volume 1, 1963; COD 9008933). The relaxed volume is 8.2% larger. In the measured cell, the relaxed fractional coordinates put every atom within 0.14 Å of its measured place."], "notes_on_the_results": {"notes": ["Relaxed IrGe: space group Pnma, 8 atoms in the primitive cell, 16.64 Å³ per atom, 13.21 g/cm³", "Neighbours: Ir has 6 Ge at 2.53 to 2.64 Å and 2 Ir at 2.86 Å. Ge has 6 Ir at 2.53 to 2.64 Å [distorted trigonal prism]. The shortest Ge–Ge distance is 3.08 Å.", "Formation energy: −0.244 eV per atom, from fcc Ir (space group Fm-3m) and Ge (space group Fd-3m).", "Magnetism: no moments. No lower state came from starting with parallel spins.", "Band gap (rVV10): none, so it is a metal. The density of states at the Fermi level, averaged over about 0.1 eV, is 0.59 per eV per atom."]}, "run_times": {"this_calculation": ["VASP, rVV10 single point, 4 runs (8 atoms): from 44 s (54 k-points, spin-polarised, light settings) to 88 s (360 k-points) on 16 vCPUs (Intel Xeon), summing to 4.5 min.", "The learned potential PET-OMat, finite-difference Hessian to precondition DFT's relaxation, 2 runs (8 atoms): 8 to 9 s each on 4 vCPUs (AMD EPYC).", "VASP, rVV10 relaxation, 2 runs (8 atoms): 2.8 min (144 k-points, 4 steps) and 3.5 min (360 k-points, 3 steps) on 16 vCPUs (Intel Xeon).", "VASP, rVV10 single point with band energies (8 atoms, 320 k-points, bands at 174 k-points): 2.2 min on 16 vCPUs (AMD EPYC).", "Together these used 3.5 vCPU-hours."]}}